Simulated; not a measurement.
{"formula": "Rb3Li2PuBr9", "space_group": "P-3m1", "property": "magnetic ground state among collinear orders", "method": {"name": "r²SCAN+rVV10", "program": "dft", "known_error": "On compounds of Ce, Yb and the actinides in our tests, it told rightly whether a magnet has a net moment or is an antiferromagnet in 29 of 41, and gave moments to 30 of 43 that have no magnetic order."}, "notes": ["The moments are spins alone, and a site's is that within a sphere whose radius is about 0.4 of its atom's shortest bond.", "A label such as Br2 counts that element's sites, in the structure's order.", "The values with spin–orbit coupling rest on a further run, with no atom moved and the spins started along c. All the others leave it out. A small change in an actinide's spin doesn't show that the coupling matters little.", "A partly filled 5f shell has several states in r²SCAN, and a calculation can end in one that is up to 0.1 eV per atom above the lowest, with another gap and another ranking of the magnetic orders.", "The moments on plutonium are the spins alone, without the orbital moment, which opposes the spin and is usually as large or larger. The real moments on plutonium, and their order, may be quite different, or they may vanish.", "r²SCAN puts the filled 5f levels of plutonium too high and the empty ones too low, so the real gap may be much wider than r²SCAN's, as it was by 1.5 to 2 eV in our tests of three dioxides.", "The nearest spins form triangles, whose three spins can't all be opposed. So a non-collinear order, which this search leaves out, may be lower."], "caution": "Some of these results are doubtful; see the notes after them.", "values": {"magnetic_order": "antiferromagnetic", "kind_of_order_is_decided_in_this_method": true, "net_moment_μB_per_formula_unit": 0.0, "site_moments_μB": {"Pu": [4.01, -4.01], "Br2": [0.03, -0.03]}, "with_spin_orbit": {"sizes_of_spin_moments_μB": {"Pu": 3.81}}, "without_it_on_the_same_k_points": {"sizes_of_spin_moments_μB": {"Pu": 4.01}}, "list_of_orders": [{"order": "the ground state's order (spins opposed in 2/3 of the Pu–Pu pairs at 7.61 Å and none at 9.58 Å)", "energy_meV_per_magnetic_atom": -0.9}, {"order": "spins opposed in 2/3 of the Pu–Pu pairs at 7.61 Å and all at 9.58 Å", "energy_meV_per_magnetic_atom": -0.9}, {"order": "parallel spins", "energy_meV_per_magnetic_atom": 0}, {"order": "spins opposed in none of the Pu–Pu pairs at 7.61 Å and all at 9.58 Å", "energy_meV_per_magnetic_atom": 0.2}]}, "structure": {"cell": {"a": 7.608, "c": 9.58}, "sites": [["Rb", "1a", 0, 0, 0], ["Rb", "2d", "1/3", "2/3", 0.2875], ["Li", "2d", "1/3", "2/3", 0.882], ["Pu", "1b", 0, 0, 0.5], ["Br", "3e", 0.5, 0, 0], ["Br", "6i", 0.1683, 0.8317, 0.6683]], "relaxed_in": "r²SCAN+rVV10", "starting_structure": "a calculated one from the Alexandria database"}, "ground_state": {"method": "r²SCAN+rVV10", "program": "dft", "energy_above_hull_meV_per_atom": 25}, "notes_on_the_results": {"notes": ["By their coarse meshes of k-points, the list's energies can be several meV off.", "Spins are opposed in 2/3 of the Pu–Pu pairs at 7.61 Å and in none at 9.58 Å. The spins form alternating (100) layers, 6.6 Å apart. With its spins parallel, the net moment is 4.00 μB per formula unit, which counts the spin outside the spheres too. The spins lie 7.6 Å or more apart and hardly couple, so they would be paramagnetic at all but the lowest temperatures.", "This is the lowest state found from four collinear starts. The list's distances and energies, per Pu, are from rougher runs with fewer k-points, on the structure relaxed from parallel spins. With the full k-points, and relaxed only where that promised a gain, this state lies 1.2 meV per Pu below parallel spins. Relaxing this order promised next to no gain, so its structure is the one to which the parallel start relaxed."]}}